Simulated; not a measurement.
{"formula": "CsPuSnCl6", "space_group": "P312", "property": "relaxed structure and formation energy", "method": {"name": "r²SCAN+U (U = 1 eV on Pu)", "program": "dft", "known_error": "On 18 oxides and halides of Np and Pu in our tests, each left out of the fit of its elements' energies, it missed measured formation enthalpies by 0.04 eV per atom on average, but, partly against estimated enthalpies, it put some halides 0.05 to 0.27 too low."}, "notes": ["A learned potential took the relaxation's first steps, and DFT finished it. No distortion of lower symmetry was looked for, except any that an order of spins or orbitals brings, so the crystal may be unstable against one.", "The values with spin–orbit coupling rest on a further run, with no atom moved and the spins started along c. All the others leave it out.", "The hull is built from a list of measured and predicted phases of these elements, in the same method. Most of those were relaxed by a learned potential and then loosely by DFT, which in a few left the potential's cell as it was.", "The energies of the metals with a U, and of O₂, F₂ and Cl₂, each have a shift that is fitted to measured formation enthalpies.", "The density takes Pu's mass number as 244.", "The formation energy is relative to bcc Cs, Pu's fitted energy, grey Sn and Cl₂'s fitted energy.", "Our list of phases has no other structure of this formula, so none was compared.", "The moments on plutonium are the spins alone, without the orbital moment, which opposes the spin and is usually as large or larger. The real moments on plutonium, and their order, may be quite different, or they may vanish. With five 5f electrons plutonium's real moment is about 1 μB at most, and with six it is zero, so a larger spin here doesn't mean a larger real moment.", "Plutonium has no stable isotope, so this crystal is radioactive.", "The formation energy isn't corrected for spin–orbit coupling.", "In our tests on NpO₂ and PuO₂, the gap in r²SCAN+U was 0.9 to 1.4 eV too narrow (against the measured gaps in McCleskey et al., J. Appl. Phys. 113, 013515, 2013).", "With spin–orbit coupling a gap in r²SCAN+U is usually too narrow, so it needn't be nearer the real one than the gap without.", "r²SCAN+U can choose the wrong magnetic order, or give one to a crystal that really has none."], "caution": "Some of these results are doubtful; see the notes after them.", "values": {"formation_energy_eV_per_atom": -1.973, "energy_above_hull_meV_per_atom": 37, "band_gap_eV": 2.05, "gap_is_direct": true, "least_direct_gap_eV": 2.05, "density_g_per_cm3": 3.35, "volume_Å3_per_atom": 38.98, "magnetic_order": "ferromagnetic", "kind_of_order_is_decided_in_this_method": false, "net_moment_μB_per_formula_unit": 5.0, "band_gap_with_spin_orbit_eV": 1.88, "dimensions_of_bonding": 3, "is_polar": false, "nearest_neighbours_Å": {"Pu–Cl": 2.74, "Sn–Cl": 2.85, "Cs–Cl": 3.51}, "neighbours": {"Cs": "6 Cl at 3.51 Å [CsCl₆ octahedron, angles 86 to 96°]", "Pu": "6 Cl at 2.74 Å [PuCl₆ octahedron, angles 82 to 96°]", "Sn": "6 Cl at 2.85 Å [SnCl₆ octahedron, angles 79 to 96°]", "Cl": "1 Pu at 2.74 Å, 1 Sn at 2.85 Å and 1 Cs at 3.51 Å"}, "lowest_mixture_of_other_formulas": [{"formula": "CsSnCl3", "space_group": "P2_1/c", "share_of_atoms": 0.556, "formation_energy_eV_per_atom": -1.648, "structure_is_from": "the Materials Project"}, {"formula": "PuCl3", "space_group": "P6_3/m", "share_of_atoms": 0.444, "formation_energy_eV_per_atom": -2.461, "structure_is_from": "the Materials Project"}], "energy_above_that_mixture_meV_per_atom": 37}, "structure": {"cell": {"a": 7.381, "c": 7.435}, "sites": [["Cs", "1a", 0, 0, 0], ["Pu", "1d", "1/3", "2/3", 0.5], ["Sn", "1f", "2/3", "1/3", 0.5], ["Cl", "6l", 0.0108, 0.38, 0.2913]], "relaxed_in": "r²SCAN+U (U = 1 eV on Pu)", "before_relaxation": {"source": "a calculated one from the Alexandria database", "space_group": "P312", "cell": {"a": 7.435, "c": 7.479}, "sites": [["Cs", "1a", 0, 0, 0], ["Pu", "1d", "1/3", "2/3", 0.5], ["Sn", "1f", "2/3", "1/3", 0.5], ["Cl", "6l", 0.013, 0.3815, 0.2942]]}}, "notes_on_the_results": {"notes": ["Through its 6 Cl, Pu shares edges with 3 Sn. Through its 6 Cl, Sn shares edges with 3 Pu. That count leaves out Cs.", "The magnetic order is undecided, since the lowest states are too close to rank with confidence. The spins lie 7.3 Å or more apart and hardly couple, so they would be paramagnetic at all but the lowest temperatures.", "An order of the f orbitals strains the crystal by up to 1.9% and shifts atoms by up to 0.10 Å, which is averaged out in the structure that is given. Before that averaging, Pu has 6 Cl (2 at 2.72, 2 at 2.74 and 2 at 2.76 Å).", "Occupations of the f shells' natural orbitals, out of 1 for each spin, with U = 1 eV on Pu: Pu, majority 1.00, 0.99 × 4, 0.07 × 2 and minority 0.04 × 2, 0.03, 0.01 × 3, 0.00. These 5f orbitals are found without spin–orbit coupling, which would mix them, so the real states are combinations of them.", "The electrons with a U may settle in several states, and this is the lowest that a search found in this cell. The orbitals with a U have less symmetry than the starting structure, and the atoms were free to follow. An order of f orbitals can distort a crystal far more here than it really does.", "The band gap is direct, at M. Both edges of the gap belong to the majority spin."]}, "run_times": {"relaxation_and_ground_state": ["The learned potential PET-OMat, first guess at the structure, which DFT may not use (9 atoms): 8 s on 4 vCPUs (Intel Xeon).", "r²SCAN+U single point, 18 runs (spin-polarised): from 20 s (9 atoms, 3×3×3 k-mesh, light settings) to 3.7 min (9 atoms, 3×3×3 k-mesh) on 4 vCPUs, summing to 21 min.", "r²SCAN+U single point, 2 runs (18 atoms, 12 k-points, spin-polarised, light settings): 14 to 21 s each on 16 vCPUs.", "r²SCAN+U search for the lowest filling of the orbitals, 3 runs (9 atoms, spin-polarised, light settings): from 36 s (8 k-points) to 96 s (2×2×2 k-mesh) on 4 vCPUs, summing to 3.8 min.", "r²SCAN+U relaxation (9 atoms, 3×3×3 k-mesh, spin-polarised, 18 steps): 16 min on 4 vCPUs (Intel Xeon).", "r²SCAN+U relaxation, 5 runs (spin-polarised): from 71 s (9 atoms, 36 k-points, 2 steps) to 4.2 min (18 atoms, 60 k-points, 2 steps) on 16 vCPUs, summing to 12 min.", "r²SCAN+U relaxation, unconverged (9 atoms, 36 k-points, spin-polarised, 30 steps): 7.2 min on 16 vCPUs (AMD EPYC).", "r²SCAN+U single point with band energies, 2 runs (9 atoms, 120 k-points, spin-polarised): 30 s (bands at 32 k-points) and 42 s (bands at 71 k-points) on 16 vCPUs (AMD EPYC).", "r²SCAN+U single point with band energies (9 atoms, 3×3×3 k-mesh, bands at 18 k-points, spin-polarised): 73 s on 4 vCPUs (Intel Xeon).", "r²SCAN+U+SOC single point with band energies, 2 runs (9 atoms, 3×3×3 k-mesh): 2.0 min (bands at 18 k-points) and 7.9 min (with a search for the band edges over many further k-points) on 16 vCPUs (AMD EPYC).", "Together these used 11 vCPU-hours."]}}